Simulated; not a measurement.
{"formula": "La8Ga2Ge", "space_group": "C2/m", "property": "relaxed structure and formation energy", "method": {"name": "r²SCAN", "program": "dft", "known_error": "On alloys and other crystals with few anions or none in our tests, it missed measured formation enthalpies by 0.05 eV per atom and volumes by 1.5% on average. Its competing phases and elements may have used any of our builds. Put on one zero, their energies agreed within 0.13 meV per atom in nine of ten, but about one magnetic run in fifty ended in another state."}, "notes": ["The hull is built from a list of measured and predicted phases of these elements, in the same method. Most of those were relaxed by a learned potential and then loosely by DFT, which in a few left the potential's cell as it was.", "The states at the Fermi level are averaged over about 0.1 eV.", "A label such as La1 counts that element's sites, in the structure's order.", "The formation energy is relative to double hcp La, α-Ga and diamond Ge.", "Our list of phases has no other structure of this formula, so none was compared."], "values": {"formation_energy_eV_per_atom": -0.424, "energy_above_hull_meV_per_atom": 62, "cohesive_energy_eV_per_atom": 4.15, "band_gap_eV": 0.0, "states_at_fermi_level_per_eV_per_atom": 0.93, "unenhanced_sommerfeld_coefficient_mJ_per_K2_per_mol_of_atoms": 2.2, "density_g_per_cm3": 6.5, "volume_Å3_per_atom": 30.75, "magnetic_order": "none", "dimensions_of_bonding": 3, "is_polar": false, "nearest_neighbours_Å": {"La–Ge": 3.11, "La–Ga": 3.22}, "neighbours": {"La1": "1 Ge at 3.20 Å, 2 Ga at 3.28 Å and 7 La at 3.28 to 3.83 Å", "La2": "1 Ge at 3.12 Å, 3 Ga (2 at 3.22 and 1 at 3.26 Å) and 6 La at 3.47 to 3.82 Å", "La3": "3 Ga (1 at 3.23 and 2 at 3.52 Å) and 9 La at 3.50 to 3.94 Å", "La4": "2 Ge at 3.11 Å, 7 La at 3.28 to 3.94 Å and 1 Ga at 3.32 Å", "Ga": "9 La at 3.22 to 3.52 Å", "Ge": "8 La (4 at 3.11, 2 at 3.12 and 2 at 3.20 Å)"}, "lowest_mixture_of_other_formulas": [{"formula": "La3Ga", "space_group": "P2_1/c", "share_of_atoms": 0.636, "formation_energy_eV_per_atom": -0.38, "structure_is_from": "our own calculations"}, {"formula": "La7Ge3", "space_group": "P6_3mc", "share_of_atoms": 0.303, "formation_energy_eV_per_atom": -0.696, "structure_is_from": "Alexandria"}, {"formula": "La5Ga3", "space_group": "P4/ncc", "share_of_atoms": 0.061, "formation_energy_eV_per_atom": -0.557, "structure_is_from": "the Materials Project"}], "energy_above_that_mixture_meV_per_atom": 62}, "structure": {"cell": {"a": 19.143, "b": 5.185, "c": 7.232, "beta": 109.54}, "sites": [["La", "4i", 0.0894, 0, 0.4613], ["La", "4i", 0.1591, 0, 0.9706], ["La", "4i", 0.2916, 0, 0.6859], ["La", "4i", 0.4944, 0, 0.2326], ["Ga", "4i", 0.3279, 0, 0.2806], ["Ge", "2a", 0, 0, 0]], "relaxed_in": "r²SCAN", "before_relaxation": {"source": "a calculated one from the Alexandria database", "space_group": "C2/m", "cell": {"a": 18.959, "b": 5.165, "c": 7.298, "beta": 108.9}, "sites": [["La", "4i", 0.0907, 0, 0.4607], ["La", "4i", 0.1598, 0, 0.9681], ["La", "4i", 0.2922, 0, 0.6878], ["La", "4i", 0.4926, 0, 0.2327], ["Ga", "4i", 0.3265, 0, 0.2838], ["Ge", "2a", 0, 0, 0]]}}, "notes_on_the_results": {"notes": ["DFT reaches this structure both by itself and after a learned potential has taken the relaxation's first steps. No distortion of lower symmetry was looked for, except any that an order of spins or orbitals brings, so the crystal may be unstable against one.", "No lower state came from starting with parallel or opposed spins."]}, "run_times": {"relaxation_and_ground_state": ["The learned potential PET-MAD, first guess at the structure, which DFT may not use (11 atoms): 12 s on 4 vCPUs (AMD EPYC).", "r²SCAN single point, 4 runs (11 atoms): from 20 s (120 k-points, light settings) to 66 s (36 k-points, spin-polarised) on 4 vCPUs (AMD EPYC), summing to 2.8 min.", "r²SCAN single point, 16 runs: from 17 s (11 atoms, 315 k-points) to 35 s (11 atoms, 120 k-points, spin-polarised, light settings) on 16 vCPUs (AMD EPYC), summing to 6.7 min.", "r²SCAN relaxation, 3 runs (11 atoms): from 31 s to 44 s (both of those: 48 k-points, spin-polarised, 5 steps) on 16 vCPUs (AMD EPYC), summing to 1.8 min.", "r²SCAN single point with band energies (11 atoms, 144 k-points, bands at 216 k-points): 26 s on 16 vCPUs (AMD EPYC).", "Together these used 2.6 vCPU-hours."]}}